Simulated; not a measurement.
{"formula": "YPS", "space_group": "Pnma", "property": "point defect", "of": {"defect": "Br on S's site", "site": ["S", "4c", 0.4867, 0.25, 0.6888]}, "method": {"name": "r²SCAN supercell at one k-point, searched from several starting structures in PBEsol, corrected for its size, and set against HSE06's band edges", "program": "VASP 6.6.1, with our DFT code for the band edges and the permittivity, and pydefect 0.10.1 for the correction"}, "notes": ["Only the nearest neighbours are listed, so longer bonds may be left out."], "caution": "Some of these results are doubtful; see the notes after them.", "values": {"host_band_gap_eV": 0.9, "stable_charges": [1, 0], "transition_levels": [{"charges": "+1/0", "above_valence_band_eV": 0.89, "below_conduction_band_eV": 0.02, "kind": "shallow donor"}], "formation_energy_with_fermi_level_at_valence_band_top_eV": {"+1": -0.3, "0": 0.59}, "formation_energy_with_fermi_level_in_mid_gap_eV": 0.15, "growth_for_these_energies": {"favours_the_defect": "most", "chemical_potentials_from_elements_at_0_K_eV": {"Br": -1.65, "S": -1.67}, "in_equilibrium_with": ["solid YP₅ from the Materials Project", "solid YP from the Materials Project", "solid YBr₃ from the Materials Project"]}}, "structure": {"cell": {"a": 5.378, "b": 5.335, "c": 16.744}, "sites": [["Y", "4c", 0.0124, 0.25, 0.147], ["Y", "4c", 0.4855, 0.25, 0.8619], ["P", "8d", 0.2043, 0.5386, 0.9972], ["S", "4c", 0.0089, 0.25, 0.3162], ["S", "4c", 0.4867, 0.25, 0.6888]], "relaxed_in": "r²SCAN", "starting_structure": "a calculated one from the Materials Project"}, "ground_state": {"method": "r²SCAN", "program": "our DFT code", "energy_above_hull_meV_per_atom": 0, "magnetic_order": "none"}, "notes_on_the_results": {"notes": ["Charges from +1 to −1 were calculated, in a supercell of 96 atoms whose images lie 10.8 Å apart. There, at one mean-value k-point, away from Γ, VASP relaxed twelve defect structures with PBEsol, and then, with r²SCAN, the best at each charge that the defect held. A relaxation stops, often at its first step in the second functional, once it is predicted to gain under 4 meV more in the first or 8 meV in the second, and that gain is counted. One that runs out of steps may have up to 50 meV left. The size correction (after Kumagai and Oba) uses a static permittivity of 15.5 to 19.5 by axis, from our DFT code's perturbation theory with r²SCAN. That functional gives this crystal a direct gap of only 0.55 eV, so the permittivity is a rough one, from a coarse k-mesh that avoids the points of high symmetry. Of two sites it is on the one that is lowest at a charge of +1, by 0.11 eV in PBEsol. Its other charges were started only there, and on another site its levels may differ.", "Aligned by the mean electrostatic potential, HSE06's valence-band top lies 0.25 eV below r²SCAN's, and its conduction-band bottom 0.13 eV above r²SCAN's, whose gap is 0.52 eV with the supercell's settings. Unless it is said below, a deep level stays put while those edges move, so its depth changes by that edge's shift.", "The level (+1/0) is shallow: no deeper state of its electron was found by a search that began in PBEsol, and a hydrogen-like model with a calculated band mass of 0.34 free-electron masses binds it by roughly 0.015 eV.", "At a charge of +1, it has 5 Y at 2.89 to 3.04 Å and 4 S at 3.34 to 3.37 Å, where S had 5 Y at 2.76 to 2.90 Å and 4 S at 3.38 to 3.42 Å.", "At a charge of −1 the extra electrons spread widely from each of the search's usual starting structures that settled in PBEsol, whose conduction band lies too low. So four distorted starting structures were relaxed again at a k-point where that band lies 0.31 eV higher. The lowest structure that kept those electrons localised was relaxed in r²SCAN at the usual k-point, and kept them there too.", "With the Fermi level at the valence-band top, the formation energy is 2.58 eV at a charge of −1. By these runs that charge is never stable, and in a larger cell the defect may not keep it.", "Br₂ is taken as no richer than at 1000 K and 1 bar, and all else is at 0 K. With the Fermi level less than 0.30 eV above the valence-band top its energy is below zero, so it would form until it had pushed the Fermi level back.", "The remaining notes are on the crystal's structure and ground state.", "At its size, the gap in r²SCAN is typically 20 to 40% too narrow, by our tests, and can be under half the real one."], "on_the_method": {"known_error": "Twenty donors' levels were 0.15 eV from measured ones on average, but the seven deeper than 0.1 eV were 0.4 off and the worst 1.4; formation energies were 0.5 eV off for Schottky and Frenkel pairs, nearly all in halides, and a like calculation of neutral oxygen vacancies was 0.8 eV off."}}, "run_times": {"this_property": ["Our DFT code, r²SCAN single point (24 atoms, 18 k-points): 8 s on 4 vCPUs (AMD EPYC 9R45).", "Our DFT code, HSE06 single point with band energies (24 atoms, 36 k-points, bands at 3 k-points): 4.9 min on 32 vCPUs (Intel Xeon).", "Our DFT code, r²SCAN single point with band energies (24 atoms, 36 k-points, bands at 4 k-points): 21 s on 4 vCPUs (Intel Xeon).", "Our DFT code, r²SCAN DFPT permittivity and Born charges with their ground state (24 atoms, 18 k-points): 3.3 min on 16 vCPUs (Intel Xeon).", "Our DFT code, r²SCAN DFPT Γ-point phonons with their ground state (24 atoms, 18 k-points): 28 min on 16 vCPUs (Intel Xeon).", "pydefect, finite-size charge corrections, 18 runs: 2 to 4 s each on 4 vCPUs (AMD EPYC), summing to 48 s.", "Its runs, timed or not, include those on the perfect crystal, and any on an element, but not those behind its hull of competing phases."]}}